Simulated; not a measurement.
{"formula": "CaInF5", "space_group": "C2/c", "property": "effective masses", "method": {"name": "r²SCAN without spin–orbit coupling or phonons, as the bare bands' conductivity masses, averaged over each edge's carriers at 300 K", "program": "The DFT code and BoltzTraP2 26.3.1", "known_error": "We have no test on bands as narrow as its holes', whose masses depend strongly on the functional, and whose real carriers often hop as small polarons, while in our tests the electrons' masses of 12 semiconductors were 8% off HSE06's."}, "notes": ["A carrier's mass is the harmonic mean over directions.", "The distance to the next band is the least at one k-point, among the states within 0.1 eV of the edge.", "The remaining notes are on the crystal's structure and ground state.", "The gap of a halide in r²SCAN is typically 25 to 35% too narrow, by our tests."], "structure": {"cell": {"a": 9.325, "b": 6.735, "c": 7.945, "beta": 115.2}, "sites": [["Ca", "4e", 0, 0.4613, 0.25], ["In", "4a", 0, 0, 0], ["F", "4e", 0, 0.1044, 0.25], ["F", "8f", 0.0122, 0.3052, 0.9661], ["F", "8f", 0.2397, 0.025, 0.6255]], "relaxed_in": "r²SCAN", "starting_structure": "a calculated one, made by putting other elements into a structure from the Materials Project or the Crystallography Open Database and relaxing it with the learned potential PET-OMat"}, "values": {"electron_mass_mₑ": 0.66, "electron_masses_by_direction_mₑ": {"along c": 0.63, "along b": 0.67, "normal to the bc plane": 0.68}, "electron_density_of_states_mass_mₑ": 0.65, "effective_density_of_conduction_states_at_300_K_per_cm3": 1.3e+19, "conduction_bottom_at": "Γ", "distance_to_the_next_conduction_band_eV": 2.24, "hole_mass_mₑ": 7.4, "hole_masses_by_direction_mₑ": {"at 8° from the normal to the bc plane": 4.2, "along b": 8.0, "at 8° from c": 25}, "hole_density_of_states_mass_mₑ": 7.5, "effective_density_of_valence_states_at_300_K_per_cm3": 5.2e+20, "valence_top_at": "Γ", "distance_to_the_next_valence_band_eV": 0.0}, "ground_state": {"method": "r²SCAN", "program": "dft", "energy_above_hull_meV_per_atom": 32, "magnetic_order": "none"}, "run_times": {"this_property": ["r²SCAN single point with band energies, 5 runs (14 atoms, 48 k-points): from 8 s (bands at 72 k-points) to 20 s (bands at 320 k-points) on 16 vCPUs (AMD EPYC), summing to 59 s.", "BoltzTraP2, band interpolation and Boltzmann transport (14 atoms, 10 bands, 500 irreducible k-points): 10 s on 4 vCPUs (AMD EPYC).", "Together these used 16 vCPU-minutes."]}}